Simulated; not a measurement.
{"formula": "RhGeSbO6", "space_group": "P-31c", "property": "orbital make-up of the electronic states", "method": {"name": "r²SCAN, with Löwdin's projections of the states", "program": "our DFT code", "known_error": "In our tests on 61 crystals, our DFT code and VASP agreed within 0.05 eV on a centre and 1 point on a share nine times in ten, but another choice of orbitals often changes a share by 10 to 60% of itself, and typically moves a centre by 0.1 eV, or by 0.3 for an early metal's d and 0.7 for a metal's p."}, "notes": ["Our DFT code projects the states on free atoms' orbitals, made orthogonal by Löwdin's method, and our own script averages over energy, so counts and shares are approximate.", "A shell's centre is the mean energy of the middle 80% of its filled states, over all its element's atoms, and its marks are the means around their 10% and 90% points. Its count includes its share of the bonds, so a formally empty shell has one too.", "What a shell has below the lowest energy that is counted, as in the 2s bands of N, O and F, is left out, so its count can be short.", "Energies are from the valence-band top, and states are counted down to −12 eV, or −17 for Ge 4s and Sb 5s. A shell may have gaps between its marks, so its centre is a mean and needn't be a level. Weight in a distant band can pull a mark far out, and the centre too.", "The shares of the highest filled and the lowest empty state are means over any states that are degenerate with them. Those within 0.3 eV can differ, since a flatter band nearby can outweigh that state.", "The rest of the states lies in shells that aren't named, such as most elements' outer s, or in no orbital, as between the atoms. Most metals' empty p shells aren't projected on, so their neighbours' counts and shares take in part of that weight.", "These states are calculated without spin–orbit coupling, which would split Sb 5p.", "The remaining notes are on the crystal's structure and ground state.", "In our tests on compounds of Rh, Ir, Pd, Pt or Au with oxygen or a halogen, the gap in r²SCAN was typically 30 to 50% narrower than HSE06's, which may itself be too wide."], "values": {"filled_shells": {"Rh 4d": {"electrons_per_atom": 7.3, "centre_eV": -2.24, "lower_mark_eV": -6.1, "upper_mark_eV": -0.4}, "Ge 4s": {"electrons_per_atom": 0.6, "centre_eV": -9.05, "lower_mark_eV": -10.1, "upper_mark_eV": -6.0}, "Ge 4p": {"electrons_per_atom": 0.9, "centre_eV": -6.03, "lower_mark_eV": -7.4, "upper_mark_eV": -3.5}, "Sb 5s": {"electrons_per_atom": 0.7, "centre_eV": -9.41, "lower_mark_eV": -10.1, "upper_mark_eV": -5.8}, "Sb 5p": {"electrons_per_atom": 1.0, "centre_eV": -6.07, "lower_mark_eV": -7.4, "upper_mark_eV": -3.3}, "O 2p": {"electrons_per_atom": 5.0, "centre_eV": -4.22, "lower_mark_eV": -7.7, "upper_mark_eV": -1.6}}, "shares_within_0.3_eV_of_the_valence_band_top_percent": {"Rh 4d": 51, "O 2p": 48, "the rest": 1}, "shares_within_0.3_eV_of_the_conduction_band_bottom_percent": {"Rh 4d": 59, "O 2p": 23, "Sb 5s": 2, "Ge 4s": 2, "Ge 4p": 1, "Sb 5p": 1, "the rest": 12}, "shares_of_the_highest_filled_state_percent": {"O 2p": 52, "Rh 4d": 47, "the rest": 1}, "shares_of_the_lowest_empty_state_percent": {"Rh 4d": 59, "O 2p": 23, "Sb 5s": 2, "Ge 4s": 2, "Ge 4p": 1, "Sb 5p": 1, "the rest": 12}}, "structure": {"cell": {"a": 5.024, "c": 8.596}, "sites": [["Rh", "2b", 0, 0, 0], ["Ge", "2c", "1/3", "2/3", 0.25], ["Sb", "2d", "2/3", "1/3", 0.25], ["O", "12i", 0.0133, 0.3553, 0.1297]], "relaxed_in": "r²SCAN", "starting_structure": "a calculated one from the Alexandria database"}, "ground_state": {"method": "r²SCAN", "program": "our DFT code", "energy_above_hull_meV_per_atom": 93, "magnetic_order": "none"}, "run_times": {"this_property": ["Our DFT code, r²SCAN single point with density of states (18 atoms, 108 k-points, 1,183-point k-mesh for the density of states): 15 s on 16 vCPUs (AMD EPYC)."]}}